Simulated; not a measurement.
{"material": "amorphous Ta₀.₉Sr₀.₁O₂.₃₅ on GaN", "family": "amorphous insulators on GaN and silicon carbide", "design": {"channel": "GaN", "host": "Ta", "guest": "Sr", "share": 0.1, "nitrogen": 0}, "what": "one periodic stack of amorphous Ta₀.₉Sr₀.₁O₂.₃₅ and GaN(0001), with two interfaces", "formula": "Ga120Sr3Ta28H18N120O82", "method": "Quenched from the melt with the learned potential PET-MAD, and partly relaxed in r²SCAN with the channel's inner planes held. The barriers use this stack's line-up, HSE06 edges for the channel, and dielectric-dependent PBE0 edges for the vibrating glass. The channel is two mirrored halves, whose backs are capped with hydrogen and face each other across a gap.", "check_against_measurements": {"summary": "Barriers for holes were compared with 18 photoemission values from three groups, mostly of simple oxides on GaN. A change of insulator within one group's values was 0.63 eV off, against 1.03 eV for predicting no change, but among the metal oxides alone it was hardly better than predicting no change. Barriers for electrons failed the same check (1.6 eV off, no better than no change), and oxynitrides, the interface's own dipole and the other properties are unchecked.", "properties": {"barrier for holes": {"bar": "missed, with an error in a change of 0.63 eV, where 0.5 was allowed and predicting no change gives 1.03", "least_change_taken_as_resolved": "0.65 eV"}}, "failed": {"barrier for electrons": "an error in a change of 1.63 eV, against a bar of 0.50 and 1.60 for predicting no change"}}, "known_limit": "Against 12 measured cases on GaN and SiC, ten of this method's conduction edges were within about 0.8 eV, as often high as low. MgO's was about 3 eV too low, and that of an oxide of Al and Ti 1.5 eV too high. So a change in the barrier for electrons between insulators was no better than predicting none.", "caveats": ["By our own rule, a cell is partly crystallised if its cations' strongest Bragg peak is over half a perfect crystal's. Glassy ones have 0.15 to 0.4 of it, and some lie between.", "The hybrid's gaps of these glasses can miss those of real films by about 2 eV either way. Silica's is 9.9 eV against a measured 8.9 (Afanas'ev and Stesmans, 2000), and MgO's barriers on GaN are 2.3 eV for holes and 0.1 for electrons, against a measured 1.2 and 2.8 (Supardan and colleagues, 2019)."], "against_photoemission": "This very pair wasn't compared. In the check's Ta₂O₅ on GaN, the insulator's conduction edge over the channel's valence edge is 0.78 eV above one group's measured value, and the barrier for holes is 0.44 eV above one group's measured value. This design may miss by another amount.", "quench_ps": 13.8, "partly_crystallised": false, "strongest_bragg_peak_of_the_cations": 0.245, "barriers_ev": {"electrons": 1.18, "holes": 1.398}, "r2scan_gap_at_one_k_point_ev": 2.388, "largest_force_left_ev_angstrom": 0.074, "structure_from_learned_potential": {"lattice_angstrom": [[9.567, 5.524, 0.0], [-9.567, 5.524, 0.0], [0.0, 0.0, 46.715]], "sites_fractional": [["Ga", 0.0016, 0.5086, 0.6], ["Ga", 0.1701, 0.8396, 0.5985], ["Ga", 0.0044, 0.0033, 0.6006], ["Ga", 0.167, 0.3329, 0.6009], ["Ga", 0.332, 0.6653, 0.6009], ["Ga", 0.338, 0.1727, 0.5975], ["Ga", 0.4991, 0.501, 0.6022], ["Ga", 0.6625, 0.832, 0.5998], ["Ga", 0.4974, 0.0008, 0.5993], ["Ga", 0.6747, 0.3365, 0.6027], ["Ga", 0.837, 0.6704, 0.5995], ["Ga", 0.8254, 0.1617, 0.6015], ["N", 0.1698, 0.6711, 0.5863], ["N", 0.3349, 0.0043, 0.5855], ["N", 0.1679, 0.1702, 0.5856], ["N", 0.3323, 0.4988, 0.5868], ["N", 0.4964, 0.8323, 0.5863], ["N", 0.5083, 0.3402, 0.5872], ["N", 0.6667, 0.6672, 0.5879], ["N", 0.8335, 0.9992, 0.5878], ["N", 0.665, 0.1659, 0.5865], ["N", 0.8359, 0.5043, 0.5861], ["N", 0.0028, 0.8383, 0.5859], ["N", 0.9967, 0.3336, 0.5897], ["Ga", 0.1675, 0.6671, 0.5448], ["Ga", 0.3337, 0.0004, 0.5442], ["Ga", 0.1665, 0.1672, 0.5445], ["Ga", 0.3335, 0.4997, 0.5453], ["Ga", 0.499, 0.8328, 0.5449], ["Ga", 0.5025, 0.3354, 0.5455], ["Ga", 0.6663, 0.6662, 0.5455], ["Ga", 0.8336, 1.0, 0.5455], ["Ga", 0.6665, 0.1671, 0.5451], ["Ga", 0.8332, 0.5001, 0.5449], ["Ga", 0.0003, 0.8342, 0.5446], ["Ga", 0.9995, 0.3332, 0.5459], ["N", 0.0, 0.5, 0.5313], ["N", 0.1667, 0.8333, 0.5313], ["N", 0.0, 0.0, 0.5313], ["N", 0.1667, 0.3333, 0.5313], ["N", 0.3333, 0.6667, 0.5313], ["N", 0.3333, 0.1667, 0.5313], ["N", 0.5, 0.5, 0.5313], ["N", 0.6667, 0.8333, 0.5313], ["N", 0.5, 0.0, 0.5313], ["N", 0.6667, 0.3333, 0.5313], ["N", 0.8333, 0.6667, 0.5313], ["N", 0.8333, 0.1667, 0.5313], ["Ga", 0.0, 0.5, 0.4894], ["Ga", 0.1667, 0.8333, 0.4894], ["Ga", 0.0, 0.0, 0.4894], ["Ga", 0.1667, 0.3333, 0.4894], ["Ga", 0.3333, 0.6667, 0.4894], ["Ga", 0.3333, 0.1667, 0.4894], ["Ga", 0.5, 0.5, 0.4894], ["Ga", 0.6667, 0.8333, 0.4894], ["Ga", 0.5, 0.0, 0.4894], ["Ga", 0.6667, 0.3333, 0.4894], ["Ga", 0.8333, 0.6667, 0.4894], ["Ga", 0.8333, 0.1667, 0.4894], ["N", 0.1667, 0.6667, 0.4757], ["N", 0.3333, 1.0, 0.4757], ["N", 0.1667, 0.1667, 0.4757], ["N", 0.3333, 0.5, 0.4757], ["N", 0.5, 0.8333, 0.4757], ["N", 0.5, 0.3333, 0.4757], ["N", 0.6667, 0.6667, 0.4757], ["N", 0.8333, 1.0, 0.4757], ["N", 0.6667, 0.1667, 0.4757], ["N", 0.8333, 0.5, 0.4757], ["N", 0.0, 0.8333, 0.4757], ["N", 1.0, 0.3333, 0.4757], ["Ga", 0.1667, 0.6667, 0.4338], ["Ga", 0.3333, 1.0, 0.4338], ["Ga", 0.1667, 0.1667, 0.4338], ["Ga", 0.3333, 0.5, 0.4338], ["Ga", 0.5, 0.8333, 0.4338], ["Ga", 0.5, 0.3333, 0.4338], ["Ga", 0.6667, 0.6667, 0.4338], ["Ga", 0.8333, 1.0, 0.4338], ["Ga", 0.6667, 0.1667, 0.4338], ["Ga", 0.8333, 0.5, 0.4338], ["Ga", 0.0, 0.8333, 0.4338], ["Ga", 1.0, 0.3333, 0.4338], ["N", 0.0, 0.5, 0.4201], ["N", 0.1667, 0.8333, 0.4201], ["N", 0.0, 0.0, 0.4201], ["N", 0.1667, 0.3333, 0.4201], ["N", 0.3333, 0.6667, 0.4201], ["N", 0.3333, 0.1667, 0.4201], ["N", 0.5, 0.5, 0.4201], ["N", 0.6667, 0.8333, 0.4201], ["N", 0.5, 0.0, 0.4201], ["N", 0.6667, 0.3333, 0.4201], ["N", 0.8333, 0.6667, 0.4201], ["N", 0.8333, 0.1667, 0.4201], ["Ga", 0.0, 0.5, 0.3782], ["Ga", 0.1667, 0.8333, 0.3782], ["Ga", 0.0, 0.0, 0.3782], ["Ga", 0.1667, 0.3333, 0.3782], ["Ga", 0.3333, 0.6667, 0.3782], ["Ga", 0.3333, 0.1667, 0.3782], ["Ga", 0.5, 0.5, 0.3782], ["Ga", 0.6667, 0.8333, 0.3782], ["Ga", 0.5, 0.0, 0.3782], ["Ga", 0.6667, 0.3333, 0.3782], ["Ga", 0.8333, 0.6667, 0.3782], ["Ga", 0.8333, 0.1667, 0.3782], ["N", 0.1667, 0.6667, 0.3645], ["N", 0.3333, 1.0, 0.3645], ["N", 0.1667, 0.1667, 0.3645], ["N", 0.3333, 0.5, 0.3645], ["N", 0.5, 0.8333, 0.3645], ["N", 0.5, 0.3333, 0.3645], ["N", 0.6667, 0.6667, 0.3645], ["N", 0.8333, 1.0, 0.3645], ["N", 0.6667, 0.1667, 0.3645], ["N", 0.8333, 0.5, 0.3645], ["N", 0.0, 0.8333, 0.3645], ["N", 1.0, 0.3333, 0.3645], ["H", 0.3333, 1.0, 0.3427], ["H", 0.1667, 0.1667, 0.3427], ["H", 0.3333, 0.5, 0.3427], ["H", 0.5, 0.8333, 0.3427], ["H", 0.6667, 0.6667, 0.3427], ["H", 0.6667, 0.1667, 0.3427], ["H", 0.8333, 0.5, 0.3427], ["H", 0.0, 0.8333, 0.3427], ["H", 1.0, 0.3333, 0.3427], ["Ga", 0.004, 0.5035, 0.0007], ["Ga", 0.1699, 0.833, 0.0005], ["Ga", 0.9986, 0.9996, 0.0027], ["Ga", 0.166, 0.3328, 0.9992], ["Ga", 0.3365, 0.6679, 0.0016], ["Ga", 0.3334, 0.1661, 0.9998], ["Ga", 0.5069, 0.4996, 0.9986], ["Ga", 0.6677, 0.8365, 0.0004], ["Ga", 0.5014, 0.0008, 0.0001], ["Ga", 0.672, 0.3361, 0.0004], ["Ga", 0.8365, 0.6711, 0.0007], ["Ga", 0.8337, 0.1687, 0.9995], ["N", 0.1705, 0.6679, 0.015], ["N", 0.3351, 0.001, 0.0135], ["N", 0.1677, 0.1677, 0.0139], ["N", 0.3369, 0.4974, 0.0121], ["N", 0.5019, 0.836, 0.0149], ["N", 0.5022, 0.3316, 0.0134], ["N", 0.668, 0.6694, 0.0135], ["N", 0.8321, 0.0028, 0.0146], ["N", 0.6679, 0.1683, 0.0135], ["N", 0.8363, 0.5034, 0.0141], ["N", 0.0032, 0.8349, 0.0141], ["N", 0.0007, 0.3345, 0.0135], ["Ga", 0.1673, 0.6669, 0.056], ["Ga", 0.3338, 0.0002, 0.0553], ["Ga", 0.1674, 0.1673, 0.0556], ["Ga", 0.334, 0.4993, 0.0548], ["Ga", 0.5005, 0.8341, 0.0559], ["Ga", 0.5003, 0.3331, 0.0552], ["Ga", 0.6665, 0.667, 0.0553], ["Ga", 0.8324, 0.0004, 0.0559], ["Ga", 0.667, 0.1668, 0.0554], ["Ga", 0.8338, 0.5004, 0.0557], ["Ga", 0.0006, 0.8332, 0.0558], ["Ga", 0.0001, 0.3333, 0.0553], ["N", 0.0, 0.5, 0.0693], ["N", 0.1667, 0.8333, 0.0693], ["N", 0.0, 0.0, 0.0693], ["N", 0.1667, 0.3333, 0.0693], ["N", 0.3333, 0.6667, 0.0693], ["N", 0.3333, 0.1667, 0.0693], ["N", 0.5, 0.5, 0.0693], ["N", 0.6667, 0.8333, 0.0693], ["N", 0.5, 0.0, 0.0693], ["N", 0.6667, 0.3333, 0.0693], ["N", 0.8333, 0.6667, 0.0693], ["N", 0.8333, 0.1667, 0.0693], ["Ga", 0.0, 0.5, 0.1112], ["Ga", 0.1667, 0.8333, 0.1112], ["Ga", 0.0, 0.0, 0.1112], ["Ga", 0.1667, 0.3333, 0.1112], ["Ga", 0.3333, 0.6667, 0.1112], ["Ga", 0.3333, 0.1667, 0.1112], ["Ga", 0.5, 0.5, 0.1112], ["Ga", 0.6667, 0.8333, 0.1112], ["Ga", 0.5, 0.0, 0.1112], ["Ga", 0.6667, 0.3333, 0.1112], ["Ga", 0.8333, 0.6667, 0.1112], ["Ga", 0.8333, 0.1667, 0.1112], ["N", 0.1667, 0.6667, 0.1249], ["N", 0.3333, 1.0, 0.1249], ["N", 0.1667, 0.1667, 0.1249], ["N", 0.3333, 0.5, 0.1249], ["N", 0.5, 0.8333, 0.1249], ["N", 0.5, 0.3333, 0.1249], ["N", 0.6667, 0.6667, 0.1249], ["N", 0.8333, 1.0, 0.1249], ["N", 0.6667, 0.1667, 0.1249], ["N", 0.8333, 0.5, 0.1249], ["N", 0.0, 0.8333, 0.1249], ["N", 1.0, 0.3333, 0.1249], ["Ga", 0.1667, 0.6667, 0.1668], ["Ga", 0.3333, 1.0, 0.1668], ["Ga", 0.1667, 0.1667, 0.1668], ["Ga", 0.3333, 0.5, 0.1668], ["Ga", 0.5, 0.8333, 0.1668], ["Ga", 0.5, 0.3333, 0.1668], ["Ga", 0.6667, 0.6667, 0.1668], ["Ga", 0.8333, 1.0, 0.1668], ["Ga", 0.6667, 0.1667, 0.1668], ["Ga", 0.8333, 0.5, 0.1668], ["Ga", 0.0, 0.8333, 0.1668], ["Ga", 1.0, 0.3333, 0.1668], ["N", 0.0, 0.5, 0.1805], ["N", 0.1667, 0.8333, 0.1805], ["N", 0.0, 0.0, 0.1805], ["N", 0.1667, 0.3333, 0.1805], ["N", 0.3333, 0.6667, 0.1805], ["N", 0.3333, 0.1667, 0.1805], ["N", 0.5, 0.5, 0.1805], ["N", 0.6667, 0.8333, 0.1805], ["N", 0.5, 0.0, 0.1805], ["N", 0.6667, 0.3333, 0.1805], ["N", 0.8333, 0.6667, 0.1805], ["N", 0.8333, 0.1667, 0.1805], ["Ga", 0.0, 0.5, 0.2224], ["Ga", 0.1667, 0.8333, 0.2224], ["Ga", 0.0, 0.0, 0.2224], ["Ga", 0.1667, 0.3333, 0.2224], ["Ga", 0.3333, 0.6667, 0.2224], ["Ga", 0.3333, 0.1667, 0.2224], ["Ga", 0.5, 0.5, 0.2224], ["Ga", 0.6667, 0.8333, 0.2224], ["Ga", 0.5, 0.0, 0.2224], ["Ga", 0.6667, 0.3333, 0.2224], ["Ga", 0.8333, 0.6667, 0.2224], ["Ga", 0.8333, 0.1667, 0.2224], ["N", 0.1667, 0.6667, 0.2361], ["N", 0.3333, 1.0, 0.2361], ["N", 0.1667, 0.1667, 0.2361], ["N", 0.3333, 0.5, 0.2361], ["N", 0.5, 0.8333, 0.2361], ["N", 0.5, 0.3333, 0.2361], ["N", 0.6667, 0.6667, 0.2361], ["N", 0.8333, 1.0, 0.2361], ["N", 0.6667, 0.1667, 0.2361], ["N", 0.8333, 0.5, 0.2361], ["N", 0.0, 0.8333, 0.2361], ["N", 1.0, 0.3333, 0.2361], ["H", 0.3333, 1.0, 0.2579], ["H", 0.1667, 0.1667, 0.2579], ["H", 0.3333, 0.5, 0.2579], ["H", 0.5, 0.8333, 0.2579], ["H", 0.6667, 0.6667, 0.2579], ["H", 0.6667, 0.1667, 0.2579], ["H", 0.8333, 0.5, 0.2579], ["H", 0.0, 0.8333, 0.2579], ["H", 1.0, 0.3333, 0.2579], ["O", 0.5572, 0.4853, 0.9613], ["O", 0.0485, 0.447, 0.7965], ["Ta", 0.9339, 0.4874, 0.8802], ["Sr", 0.255, 0.1934, 0.7398], ["O", 0.8306, 0.2829, 0.7652], ["O", 0.7796, 0.7644, 0.7326], ["Ta", 0.5231, 0.8521, 0.7746], ["O", 0.769, 0.9477, 0.6876], ["Ta", 0.0893, 0.9472, 0.8861], ["Ta", 0.6462, 0.9723, 0.6624], ["Ta", 0.2764, 0.8778, 0.83], ["O", 0.3604, 0.8221, 0.859], ["Ta", 0.2718, 0.5537, 0.7263], ["O", 0.7147, 0.3443, 0.6399], ["O", 0.882, 0.8772, 0.8962], ["O", 0.3634, 0.6935, 0.963], ["O", 0.858, 0.8233, 0.8356], ["O", 0.8958, 0.5593, 0.9176], ["O", 0.624, 0.0134, 0.913], ["O", 0.542, 0.2214, 0.9209], ["O", 0.9904, 0.0195, 0.7958], ["Ta", 0.501, 0.8365, 0.9406], ["O", 0.4514, 0.3341, 0.8509], ["O", 0.7512, 0.1946, 0.7039], ["Ta", 0.2003, 0.1703, 0.6608], ["Ta", 0.857, 0.315, 0.8111], ["Ta", 0.9107, 0.013, 0.8334], ["O", 0.3045, 0.7602, 0.916], ["O", 0.7419, 0.9656, 0.857], ["O", 0.1543, 0.6032, 0.7477], ["O", 0.4122, 0.8392, 0.8043], ["O", 0.3231, 0.3315, 0.6844], ["O", 0.5207, 0.0052, 0.9602], ["Ta", 0.5009, 0.2737, 0.8141], ["Ta", 0.0113, 0.1441, 0.9401], ["Ta", 0.9155, 0.9396, 0.7075], ["O", 0.0264, 0.5569, 0.6391], ["O", 0.3451, 0.1856, 0.6367], ["O", 0.8837, 0.1103, 0.9096], ["Ta", 0.3355, 0.5082, 0.6652], ["O", 0.8795, 0.5237, 0.8069], ["Sr", 0.5541, 0.3521, 0.6707], ["O", 0.6391, 0.527, 0.9039], ["O", 0.9615, 0.9975, 0.9641], ["O", 0.1518, 0.7687, 0.7981], ["O", 0.3744, 0.3493, 0.9069], ["O", 0.6954, 0.8704, 0.7854], ["O", 0.9006, 0.5502, 0.6893], ["O", 0.6273, 0.6111, 0.8504], ["O", 0.401, 0.2413, 0.782], ["O", 0.8809, 0.6996, 0.6378], ["O", 0.0269, 0.9553, 0.7429], ["Ta", 0.7443, 0.9285, 0.8952], ["O", 0.1677, 0.4716, 0.6912], ["O", 0.3172, 0.6306, 0.6397], ["O", 0.8318, 0.1767, 0.9591], ["O", 0.8499, 0.035, 0.7404], ["O", 0.0463, 0.0355, 0.639], ["O", 0.112, 0.6015, 0.8569], ["O", 0.8111, 0.3112, 0.9042], ["Ta", 0.8701, 0.8817, 0.7699], ["O", 0.4324, 0.7074, 0.7502], ["O", 0.4893, 0.9316, 0.689], ["O", 0.785, 0.1247, 0.6412], ["O", 0.428, 0.6168, 0.6972], ["O", 0.3607, 0.5515, 0.8737], ["Ta", 0.0403, 0.597, 0.7798], ["O", 0.1024, 0.5303, 0.9054], ["O", 0.6236, 0.8323, 0.6388], ["O", 0.3202, 0.1618, 0.9607], ["Ta", 0.2704, 0.6547, 0.8807], ["O", 0.5684, 0.7704, 0.9073], ["O", 0.913, 0.5932, 0.7501], ["O", 0.6489, 0.8442, 0.9612], ["O", 0.4831, 0.9873, 0.6391], ["O", 0.9367, 0.794, 0.6906], ["Ta", 0.4937, 0.4835, 0.8761], ["O", 0.1675, 0.8196, 0.9615], ["O", 0.8514, 0.5768, 0.86], ["O", 0.1334, 0.3053, 0.96], ["O", 0.3091, 0.0708, 0.6848], ["O", 0.1309, 0.8784, 0.8511], ["O", 0.5691, 0.0162, 0.7536], ["O", 0.6584, 0.2451, 0.8103], ["O", 0.2514, 0.4029, 0.7439], ["Ta", 0.0995, 0.6751, 0.9348], ["O", 0.8352, 0.6669, 0.9611], ["O", 0.1757, 0.3215, 0.6416], ["O", 0.1855, 0.7696, 0.6874], ["O", 0.8725, 0.1555, 0.8158], ["O", 0.714, 0.3515, 0.9602], ["Ta", 0.7813, 0.6237, 0.8263], ["O", 0.056, 0.08, 0.8582], ["Ta", 0.3321, 0.9273, 0.6703], ["Ta", 0.713, 0.5118, 0.9399], ["Ta", 0.6996, 0.1918, 0.932], ["O", 0.1282, 0.1042, 0.9166], ["O", 0.481, 0.5024, 0.6417], ["Ta", 0.8227, 0.6171, 0.7194], ["O", 0.3837, 0.0653, 0.8253], ["O", 0.0344, 0.5356, 0.9624], ["O", 0.2899, 0.0501, 0.8923], ["O", 0.0744, 0.1029, 0.6952], ["O", 0.0766, 0.7998, 0.9069], ["O", 0.6506, 0.4737, 0.7159], ["O", 0.8823, 0.3508, 0.851], ["Sr", 0.9205, 0.3482, 0.6691], ["Ta", 0.013, 0.6914, 0.6611], ["O", 0.6239, 0.4706, 0.8085], ["Ta", 0.7548, 0.1378, 0.7401], ["Ta", 0.3561, 0.1867, 0.9216], ["O", 0.844, 0.7244, 0.788], ["O", 0.184, 0.8521, 0.6386]]}, "structure_after_r2scan": {"lattice_angstrom": [[9.567, 5.524, 0.0], [-9.567, 5.524, 0.0], [0.0, 0.0, 46.715]], "sites_fractional": [["Ga", 0.0014, 0.5074, 0.6], ["Ga", 0.1704, 0.8387, 0.5997], ["Ga", 0.0001, 0.0012, 0.5995], ["Ga", 0.1652, 0.3338, 0.5995], ["Ga", 0.3322, 0.6652, 0.6015], ["Ga", 0.3348, 0.1692, 0.5982], ["Ga", 0.4979, 0.4996, 0.6025], ["Ga", 0.6628, 0.8312, 0.5996], ["Ga", 0.4992, 0.0008, 0.6002], ["Ga", 0.6748, 0.3356, 0.6028], ["Ga", 0.8379, 0.6699, 0.6001], ["Ga", 0.8255, 0.1604, 0.6012], ["N", 0.1701, 0.6708, 0.5866], ["N", 0.3355, 0.0031, 0.5862], ["N", 0.1671, 0.1697, 0.5856], ["N", 0.3324, 0.4994, 0.5868], ["N", 0.4963, 0.8319, 0.5867], ["N", 0.5051, 0.3368, 0.588], ["N", 0.6666, 0.6655, 0.5881], ["N", 0.8313, 0.998, 0.5868], ["N", 0.6651, 0.1653, 0.5866], ["N", 0.8356, 0.5035, 0.5862], ["N", 0.0039, 0.8379, 0.5861], ["N", 0.9953, 0.3328, 0.5889], ["Ga", 0.1677, 0.6674, 0.5451], ["Ga", 0.3339, 0.0002, 0.5446], ["Ga", 0.1668, 0.1671, 0.5444], ["Ga", 0.3338, 0.5003, 0.5452], ["Ga", 0.4989, 0.833, 0.5451], ["Ga", 0.5019, 0.3348, 0.5458], ["Ga", 0.6665, 0.666, 0.5456], ["Ga", 0.833, 0.9999, 0.545], ["Ga", 0.6663, 0.1669, 0.5452], ["Ga", 0.8332, 0.5001, 0.545], ["Ga", 0.0006, 0.8339, 0.5447], ["Ga", 0.9988, 0.3331, 0.5456], ["N", 0.0, 0.5, 0.5313], ["N", 0.1667, 0.8333, 0.5313], ["N", 0.0, 0.0, 0.5313], ["N", 0.1667, 0.3333, 0.5313], ["N", 0.3333, 0.6667, 0.5313], ["N", 0.3333, 0.1667, 0.5313], ["N", 0.5, 0.5, 0.5313], ["N", 0.6667, 0.8333, 0.5313], ["N", 0.5, 0.0, 0.5313], ["N", 0.6667, 0.3333, 0.5313], ["N", 0.8333, 0.6667, 0.5313], ["N", 0.8333, 0.1667, 0.5313], ["Ga", 0.0, 0.5, 0.4894], ["Ga", 0.1667, 0.8333, 0.4894], ["Ga", 0.0, 0.0, 0.4894], ["Ga", 0.1667, 0.3333, 0.4894], ["Ga", 0.3333, 0.6667, 0.4894], ["Ga", 0.3333, 0.1667, 0.4894], ["Ga", 0.5, 0.5, 0.4894], ["Ga", 0.6667, 0.8333, 0.4894], ["Ga", 0.5, 0.0, 0.4894], ["Ga", 0.6667, 0.3333, 0.4894], ["Ga", 0.8333, 0.6667, 0.4894], ["Ga", 0.8333, 0.1667, 0.4894], ["N", 0.1667, 0.6667, 0.4757], ["N", 0.3333, 1.0, 0.4757], ["N", 0.1667, 0.1667, 0.4757], ["N", 0.3333, 0.5, 0.4757], ["N", 0.5, 0.8333, 0.4757], ["N", 0.5, 0.3333, 0.4757], ["N", 0.6667, 0.6667, 0.4757], ["N", 0.8333, 1.0, 0.4757], ["N", 0.6667, 0.1667, 0.4757], ["N", 0.8333, 0.5, 0.4757], ["N", 0.0, 0.8333, 0.4757], ["N", 1.0, 0.3333, 0.4757], ["Ga", 0.1667, 0.6667, 0.4338], ["Ga", 0.3333, 1.0, 0.4338], ["Ga", 0.1667, 0.1667, 0.4338], ["Ga", 0.3333, 0.5, 0.4338], ["Ga", 0.5, 0.8333, 0.4338], ["Ga", 0.5, 0.3333, 0.4338], ["Ga", 0.6667, 0.6667, 0.4338], ["Ga", 0.8333, 1.0, 0.4338], ["Ga", 0.6667, 0.1667, 0.4338], ["Ga", 0.8333, 0.5, 0.4338], ["Ga", 0.0, 0.8333, 0.4338], ["Ga", 1.0, 0.3333, 0.4338], ["N", 0.0, 0.5, 0.4201], ["N", 0.1667, 0.8333, 0.4201], ["N", 0.0, 0.0, 0.4201], ["N", 0.1667, 0.3333, 0.4201], ["N", 0.3333, 0.6667, 0.4201], ["N", 0.3333, 0.1667, 0.4201], ["N", 0.5, 0.5, 0.4201], ["N", 0.6667, 0.8333, 0.4201], ["N", 0.5, 0.0, 0.4201], ["N", 0.6667, 0.3333, 0.4201], ["N", 0.8333, 0.6667, 0.4201], ["N", 0.8333, 0.1667, 0.4201], ["Ga", 0.0, 0.5, 0.3782], ["Ga", 0.1667, 0.8333, 0.3782], ["Ga", 0.0, 0.0, 0.3782], ["Ga", 0.1667, 0.3333, 0.3782], ["Ga", 0.3333, 0.6667, 0.3782], ["Ga", 0.3333, 0.1667, 0.3782], ["Ga", 0.5, 0.5, 0.3782], ["Ga", 0.6667, 0.8333, 0.3782], ["Ga", 0.5, 0.0, 0.3782], ["Ga", 0.6667, 0.3333, 0.3782], ["Ga", 0.8333, 0.6667, 0.3782], ["Ga", 0.8333, 0.1667, 0.3782], ["N", 0.1667, 0.6667, 0.3645], ["N", 0.3333, 1.0, 0.3645], ["N", 0.1667, 0.1667, 0.3645], ["N", 0.3333, 0.5, 0.3645], ["N", 0.5, 0.8333, 0.3645], ["N", 0.5, 0.3333, 0.3645], ["N", 0.6667, 0.6667, 0.3645], ["N", 0.8333, 1.0, 0.3645], ["N", 0.6667, 0.1667, 0.3645], ["N", 0.8333, 0.5, 0.3645], ["N", 0.0, 0.8333, 0.3645], ["N", 1.0, 0.3333, 0.3645], ["H", 0.3333, 1.0, 0.3427], ["H", 0.1667, 0.1667, 0.3427], ["H", 0.3333, 0.5, 0.3427], ["H", 0.5, 0.8333, 0.3427], ["H", 0.6667, 0.6667, 0.3427], ["H", 0.6667, 0.1667, 0.3427], ["H", 0.8333, 0.5, 0.3427], ["H", 0.0, 0.8333, 0.3427], ["H", 1.0, 0.3333, 0.3427], ["Ga", 0.0021, 0.5011, 0.0008], ["Ga", 0.1674, 0.83, 0.9998], ["Ga", 0.9965, 0.9972, 0.0026], ["Ga", 0.1632, 0.3295, 0.9989], ["Ga", 0.3342, 0.6651, 0.0019], ["Ga", 0.3309, 0.1635, 0.9998], ["Ga", 0.505, 0.4973, 0.9986], ["Ga", 0.6658, 0.834, 0.0005], ["Ga", 0.4992, 0.9977, 0.0001], ["Ga", 0.6695, 0.3332, 0.0003], ["Ga", 0.8343, 0.6682, 0.0002], ["Ga", 0.8314, 0.1664, 0.9994], ["N", 0.1685, 0.6659, 0.015], ["N", 0.3329, 0.998, 0.0132], ["N", 0.1656, 0.1653, 0.0139], ["N", 0.3346, 0.4944, 0.012], ["N", 0.5003, 0.8337, 0.015], ["N", 0.5003, 0.3292, 0.0133], ["N", 0.6668, 0.6672, 0.0134], ["N", 0.8301, 0.0008, 0.0145], ["N", 0.6657, 0.1658, 0.0135], ["N", 0.8341, 0.5008, 0.0139], ["N", 0.0012, 0.8322, 0.0138], ["N", 0.9988, 0.3321, 0.0134], ["Ga", 0.1669, 0.6668, 0.056], ["Ga", 0.3334, 0.9997, 0.0552], ["Ga", 0.167, 0.1671, 0.0555], ["Ga", 0.3336, 0.4986, 0.0548], ["Ga", 0.5004, 0.8339, 0.056], ["Ga", 0.5001, 0.3328, 0.0552], ["Ga", 0.6666, 0.6668, 0.0552], ["Ga", 0.8321, 0.0003, 0.0558], ["Ga", 0.6666, 0.1665, 0.0554], ["Ga", 0.8335, 0.5002, 0.0555], ["Ga", 0.0003, 0.8327, 0.0556], ["Ga", 0.9998, 0.333, 0.0552], ["N", 0.0, 0.5, 0.0693], ["N", 0.1667, 0.8333, 0.0693], ["N", 0.0, 0.0, 0.0693], ["N", 0.1667, 0.3333, 0.0693], ["N", 0.3333, 0.6667, 0.0693], ["N", 0.3333, 0.1667, 0.0693], ["N", 0.5, 0.5, 0.0693], ["N", 0.6667, 0.8333, 0.0693], ["N", 0.5, 0.0, 0.0693], ["N", 0.6667, 0.3333, 0.0693], ["N", 0.8333, 0.6667, 0.0693], ["N", 0.8333, 0.1667, 0.0693], ["Ga", 0.0, 0.5, 0.1112], ["Ga", 0.1667, 0.8333, 0.1112], ["Ga", 0.0, 0.0, 0.1112], ["Ga", 0.1667, 0.3333, 0.1112], ["Ga", 0.3333, 0.6667, 0.1112], ["Ga", 0.3333, 0.1667, 0.1112], ["Ga", 0.5, 0.5, 0.1112], ["Ga", 0.6667, 0.8333, 0.1112], ["Ga", 0.5, 0.0, 0.1112], ["Ga", 0.6667, 0.3333, 0.1112], ["Ga", 0.8333, 0.6667, 0.1112], ["Ga", 0.8333, 0.1667, 0.1112], ["N", 0.1667, 0.6667, 0.1249], ["N", 0.3333, 1.0, 0.1249], ["N", 0.1667, 0.1667, 0.1249], ["N", 0.3333, 0.5, 0.1249], ["N", 0.5, 0.8333, 0.1249], ["N", 0.5, 0.3333, 0.1249], ["N", 0.6667, 0.6667, 0.1249], ["N", 0.8333, 1.0, 0.1249], ["N", 0.6667, 0.1667, 0.1249], ["N", 0.8333, 0.5, 0.1249], ["N", 0.0, 0.8333, 0.1249], ["N", 1.0, 0.3333, 0.1249], ["Ga", 0.1667, 0.6667, 0.1668], ["Ga", 0.3333, 1.0, 0.1668], ["Ga", 0.1667, 0.1667, 0.1668], ["Ga", 0.3333, 0.5, 0.1668], ["Ga", 0.5, 0.8333, 0.1668], ["Ga", 0.5, 0.3333, 0.1668], ["Ga", 0.6667, 0.6667, 0.1668], ["Ga", 0.8333, 1.0, 0.1668], ["Ga", 0.6667, 0.1667, 0.1668], ["Ga", 0.8333, 0.5, 0.1668], ["Ga", 0.0, 0.8333, 0.1668], ["Ga", 1.0, 0.3333, 0.1668], ["N", 0.0, 0.5, 0.1805], ["N", 0.1667, 0.8333, 0.1805], ["N", 0.0, 0.0, 0.1805], ["N", 0.1667, 0.3333, 0.1805], ["N", 0.3333, 0.6667, 0.1805], ["N", 0.3333, 0.1667, 0.1805], ["N", 0.5, 0.5, 0.1805], ["N", 0.6667, 0.8333, 0.1805], ["N", 0.5, 0.0, 0.1805], ["N", 0.6667, 0.3333, 0.1805], ["N", 0.8333, 0.6667, 0.1805], ["N", 0.8333, 0.1667, 0.1805], ["Ga", 0.0, 0.5, 0.2224], ["Ga", 0.1667, 0.8333, 0.2224], ["Ga", 0.0, 0.0, 0.2224], ["Ga", 0.1667, 0.3333, 0.2224], ["Ga", 0.3333, 0.6667, 0.2224], ["Ga", 0.3333, 0.1667, 0.2224], ["Ga", 0.5, 0.5, 0.2224], ["Ga", 0.6667, 0.8333, 0.2224], ["Ga", 0.5, 0.0, 0.2224], ["Ga", 0.6667, 0.3333, 0.2224], ["Ga", 0.8333, 0.6667, 0.2224], ["Ga", 0.8333, 0.1667, 0.2224], ["N", 0.1667, 0.6667, 0.2361], ["N", 0.3333, 1.0, 0.2361], ["N", 0.1667, 0.1667, 0.2361], ["N", 0.3333, 0.5, 0.2361], ["N", 0.5, 0.8333, 0.2361], ["N", 0.5, 0.3333, 0.2361], ["N", 0.6667, 0.6667, 0.2361], ["N", 0.8333, 1.0, 0.2361], ["N", 0.6667, 0.1667, 0.2361], ["N", 0.8333, 0.5, 0.2361], ["N", 0.0, 0.8333, 0.2361], ["N", 1.0, 0.3333, 0.2361], ["H", 0.3333, 1.0, 0.2579], ["H", 0.1667, 0.1667, 0.2579], ["H", 0.3333, 0.5, 0.2579], ["H", 0.5, 0.8333, 0.2579], ["H", 0.6667, 0.6667, 0.2579], ["H", 0.6667, 0.1667, 0.2579], ["H", 0.8333, 0.5, 0.2579], ["H", 0.0, 0.8333, 0.2579], ["H", 1.0, 0.3333, 0.2579], ["O", 0.5536, 0.4834, 0.9612], ["O", 0.0306, 0.4239, 0.7942], ["Ta", 0.9238, 0.4695, 0.88], ["Sr", 0.2635, 0.1772, 0.7367], ["O", 0.807, 0.2479, 0.7644], ["O", 0.7828, 0.7493, 0.7332], ["Ta", 0.5169, 0.8204, 0.7759], ["O", 0.7776, 0.9376, 0.6869], ["Ta", 0.0826, 0.9346, 0.8852], ["Ta", 0.6541, 0.9695, 0.6628], ["Ta", 0.2701, 0.8645, 0.829], ["O", 0.3478, 0.8089, 0.8592], ["Ta", 0.2589, 0.5318, 0.7274], ["O", 0.7097, 0.3409, 0.6401], ["O", 0.875, 0.8642, 0.8961], ["O", 0.3568, 0.6857, 0.9634], ["O", 0.847, 0.8075, 0.8349], ["O", 0.8877, 0.5455, 0.9173], ["O", 0.6163, 0.9994, 0.9129], ["O", 0.5283, 0.2021, 0.9212], ["O", 0.9873, 0.0074, 0.7965], ["Ta", 0.4943, 0.8252, 0.9405], ["O", 0.4416, 0.3221, 0.8501], ["O", 0.7386, 0.1602, 0.7014], ["Ta", 0.1781, 0.1714, 0.6585], ["Ta", 0.8434, 0.2962, 0.8105], ["Ta", 0.8998, 0.9974, 0.8333], ["O", 0.2948, 0.7432, 0.9161], ["O", 0.7306, 0.9485, 0.8572], ["O", 0.1425, 0.5866, 0.7474], ["O", 0.4141, 0.8308, 0.8049], ["O", 0.3095, 0.3211, 0.6835], ["O", 0.5155, 0.9964, 0.9602], ["Ta", 0.4913, 0.2621, 0.8134], ["Ta", 0.0033, 0.1338, 0.9399], ["Ta", 0.9152, 0.9228, 0.7081], ["O", 0.0272, 0.5492, 0.6392], ["O", 0.32, 0.1645, 0.638], ["O", 0.8753, 0.0972, 0.9094], ["Ta", 0.3321, 0.5059, 0.6657], ["O", 0.8678, 0.5016, 0.8075], ["Sr", 0.5344, 0.3233, 0.6704], ["O", 0.6311, 0.5123, 0.9033], ["O", 0.9544, 0.989, 0.9641], ["O", 0.146, 0.7489, 0.7979], ["O", 0.3673, 0.3379, 0.9068], ["O", 0.6935, 0.843, 0.7855], ["O", 0.9048, 0.5401, 0.6894], ["O", 0.6206, 0.5981, 0.8503], ["O", 0.3955, 0.2321, 0.781], ["O", 0.8873, 0.6967, 0.6379], ["O", 0.0297, 0.9435, 0.7434], ["Ta", 0.7365, 0.9141, 0.8952], ["O", 0.1617, 0.4625, 0.6906], ["O", 0.3229, 0.6355, 0.6406], ["O", 0.8225, 0.1672, 0.9592], ["O", 0.8485, 0.0164, 0.7403], ["O", 0.0225, 0.0337, 0.638], ["O", 0.1009, 0.5821, 0.8566], ["O", 0.7981, 0.2966, 0.9042], ["Ta", 0.8747, 0.8666, 0.7708], ["O", 0.4162, 0.6658, 0.7542], ["O", 0.4914, 0.9001, 0.6883], ["O", 0.7898, 0.1232, 0.6407], ["O", 0.4201, 0.6033, 0.6988], ["O", 0.3521, 0.5381, 0.8728], ["Ta", 0.0254, 0.579, 0.7792], ["O", 0.0921, 0.5154, 0.9052], ["O", 0.6309, 0.831, 0.6386], ["O", 0.3137, 0.1535, 0.9609], ["Ta", 0.26, 0.6394, 0.8804], ["O", 0.5598, 0.7561, 0.9077], ["O", 0.8911, 0.558, 0.7498], ["O", 0.6427, 0.8354, 0.9613], ["O", 0.4923, 0.9913, 0.6401], ["O", 0.9324, 0.776, 0.691], ["Ta", 0.4856, 0.4714, 0.8755], ["O", 0.1597, 0.8091, 0.9609], ["O", 0.8408, 0.5597, 0.8599], ["O", 0.1254, 0.2944, 0.9599], ["O", 0.3531, 0.0686, 0.69], ["O", 0.1229, 0.8641, 0.8503], ["O", 0.562, 0.9742, 0.7516], ["O", 0.6463, 0.2305, 0.8102], ["O", 0.227, 0.3723, 0.7425], ["Ta", 0.0909, 0.6632, 0.9344], ["O", 0.8326, 0.659, 0.9605], ["O", 0.1641, 0.3243, 0.6405], ["O", 0.1848, 0.7644, 0.6886], ["O", 0.8589, 0.1364, 0.8158], ["O", 0.7038, 0.3425, 0.9599], ["Ta", 0.7752, 0.6081, 0.8262], ["O", 0.0464, 0.0665, 0.858], ["Ta", 0.3423, 0.9179, 0.672], ["Ta", 0.7064, 0.5037, 0.9396], ["Ta", 0.6863, 0.1768, 0.9321], ["O", 0.1202, 0.0902, 0.9169], ["O", 0.4714, 0.4906, 0.6418], ["Ta", 0.8155, 0.5971, 0.7183], ["O", 0.3726, 0.0524, 0.8241], ["O", 0.0284, 0.5253, 0.9623], ["O", 0.2814, 0.0393, 0.8914], ["O", 0.0808, 0.0786, 0.6941], ["O", 0.0698, 0.7876, 0.9063], ["O", 0.6415, 0.4594, 0.713], ["O", 0.8711, 0.3329, 0.8506], ["Sr", 0.9113, 0.3405, 0.6691], ["Ta", 0.0183, 0.6866, 0.6614], ["O", 0.6168, 0.4605, 0.8077], ["Ta", 0.743, 0.1077, 0.7385], ["Ta", 0.3435, 0.1738, 0.9215], ["O", 0.8635, 0.7137, 0.7886], ["O", 0.1869, 0.8486, 0.6398]]}, "definitions": "The barrier for holes is the channel's valence edge less the insulator's, and that for electrons is the insulator's conduction edge less the channel's. By our own rule, the glass's valence edge passes over one filled level for every 20 anions, which in oxides usually puts it 0.2 to 0.7 eV under the highest, and with nitrogen can put it further. Its conduction edge passes over up to as many empty levels that are spread over fewer than ten atoms.", "run_times": ["r²SCAN and HSE06 on the channel's crystal (4 atoms): 11 s on 16 vCPUs (Intel Xeon).", "melt, quench and vibrations of the glass with PET-MAD, 6 runs (97 atoms): 2,061 to 2,220 s each on 4 vCPUs (AMD EPYC).", "r²SCAN relaxation of the glass in the DFT code, 6 runs (97 atoms): 237 to 556 s each on 16 vCPUs (AMD EPYC, Intel Xeon).", "levels of the glass in the DFT code, once with HSE06 and twice with dielectric-dependent PBE0, 6 runs (97 atoms): 220 to 418 s each on 16 vCPUs (AMD EPYC, Intel Xeon).", "melt and quench of the insulator on the channel with PET-MAD, 10 runs (281 atoms): 692 to 2,181 s each on 16 vCPUs (AMD EPYC, Intel Xeon).", "r²SCAN relaxation of the stack in the DFT code, 10 runs (371 atoms): 434 to 708 s each on 16 vCPUs (AMD EPYC, Intel Xeon)."]}